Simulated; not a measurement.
{"formula": "Ag2ZrF6", "space_group": "P2_1/c", "property": "band gap", "method": {"name": "HSE06, without phonons or spin–orbit coupling, but for the values that name the coupling", "program": "dft"}, "notes": ["HSE06's band edges were sought on its k-mesh, at points where the ground state's bands lie at or near their edges, and where its own levels pointed to a narrower gap. So a place that symmetry doesn't fix is usually taken from those bands, and is only rough.", "Coordinates of k are in the reciprocal axes of the conventional cell."], "caution": "The crystal's structure or ground state is in some doubt; see the notes after the results.", "structure": {"cell": {"a": 5.923, "b": 6.027, "c": 9.687, "beta": 118.16}, "sites": [["Ag", "4e", 0.3236, 0.0721, 0.7697], ["Zr", "2a", 0, 0, 0], ["F", "4e", 0.0371, 0.106, 0.2069], ["F", "4e", 0.2445, 0.7531, 0.6079], ["F", "4e", 0.3136, 0.1794, 0.0401]], "relaxed_in": "r²SCAN", "starting_structure": "a calculated one from the Alexandria database"}, "values": {"band_gap_eV": 4.49, "gap_type": "indirect", "valence_top_at": "near k = (0.33, 0, −0.33)", "conduction_bottom_at": "Γ", "least_direct_gap_eV": 4.53, "least_direct_gap_at": "Γ", "band_gap_with_spin_orbit_eV": 4.4}, "ground_state": {"method": "r²SCAN", "program": "dft", "energy_above_hull_meV_per_atom": 80, "band_gap_eV": 2.96, "magnetic_order": "none"}, "notes_on_the_results": {"notes": ["The gap with spin–orbit coupling is HSE06's, less the 0.09 eV that the coupling takes from the gap in r²SCAN on this structure.", "The remaining notes are on the crystal's structure and ground state.", "The crystal lies 80 meV per atom above another structure of this formula, one built by analogy with a form of K₂ZrF₆, in space group C2/c."], "on_the_method": {"known_error": "In our tests on ten ionic halides to which it gave 4 to 6 eV, HSE06 was 1.1 to 2.6 eV narrower than the measured band gap."}}, "run_times": {"this_property": ["HSE06 single point with band energies (18 atoms, 36 k-points, bands at 7 k-points): 27 s on 16 vCPUs (AMD EPYC).", "r²SCAN+SOC single point with band energies (18 atoms, 36 k-points, with a search for the band edges over many further k-points): 15 s on 16 vCPUs (AMD EPYC).", "Together these used 11 vCPU-minutes.", "Of these, the runs added for a study of the band edges with spin–orbit coupling (methods run: r²SCAN+SOC) used 4.0 vCPU-minutes.", "A calculation may also rest on runs that weren't added for it."]}}